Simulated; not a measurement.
{"formula": "NiPd3Sn2", "space_group": "Ibam", "property": "orbital make-up of the electronic states", "method": {"name": "r²SCAN, with Löwdin's projections of the states", "program": "our DFT code", "known_error": "In our tests on 61 crystals, our DFT code and VASP agreed within 0.05 eV on a centre and 1 point on a share nine times in ten, but another choice of orbitals often changes a share by 10 to 60% of itself, and typically moves a centre by 0.1 eV, or by 0.3 for an early metal's d and 0.7 for a metal's p."}, "notes": ["Our DFT code projects the states on free atoms' orbitals, made orthogonal by Löwdin's method, and our own script averages over energy, so counts and shares are approximate.", "A shell's centre is the mean energy of the middle 80% of its filled states, over all its element's atoms, and its marks are the means around their 10% and 90% points. Its count includes its share of the bonds, so a formally empty shell has one too.", "Energies are from the Fermi level, and states are counted down to −12 eV, or −17 for Sn 5s and Sn 5p. A shell may have gaps between its marks, so its centre is a mean and needn't be a level. Weight in a distant band can pull a mark far out, and the centre too.", "Densities of states are of both spins, and are converged to about 5%, except beside narrow peaks and in dips. Those at the Fermi level are averaged over about 0.1 eV, so beside a steep edge they take in its tail.", "The rest of the states lies in shells that aren't named, such as most elements' outer s, or in no orbital, as between the atoms. Most metals' empty p shells aren't projected on, so their neighbours' counts and shares take in part of that weight.", "These states are calculated without spin–orbit coupling, which would split Sn 5p."], "values": {"filled_shells": {"Ni 3d": {"electrons_per_atom": 9.0, "centre_eV": -1.87, "lower_mark_eV": -3.5, "upper_mark_eV": -1.1}, "Pd 4d": {"electrons_per_atom": 9.4, "centre_eV": -3.43, "lower_mark_eV": -5.1, "upper_mark_eV": -1.8}, "Sn 5s": {"electrons_per_atom": 1.4, "centre_eV": -8.23, "lower_mark_eV": -9.9, "upper_mark_eV": -2.2}, "Sn 5p": {"electrons_per_atom": 2.7, "centre_eV": -4.04, "lower_mark_eV": -6.1, "upper_mark_eV": -1.1}}, "states_at_the_fermi_level_per_eV_per_atom": 0.21, "mean_states_per_eV_per_atom_in_ranges_from_the_fermi_level": {"−1.5 to 0 eV": 0.64, "−0.3 to 0 eV": 0.15, "0 to 0.3 eV": 0.33, "0 to 1.5 eV": 0.43}, "shares_at_the_fermi_level_percent": {"Sn 5p": 34, "Pd 4d": 28, "Ni 3d": 16, "Sn 5s": 10, "the rest": 11}, "states_at_the_fermi_level_per_eV_per_atom_of_its_element": {"Ni 3d": 0.2, "Pd 4d": 0.12, "Sn 5s": 0.065, "Sn 5p": 0.22}}, "structure": {"cell": {"a": 5.465, "b": 13.416, "c": 5.488}, "sites": [["Ni", "4a", 0, 0, 0.25], ["Pd", "4b", 0.5, 0, 0.25], ["Pd", "8j", 0.24, 0.3275, 0], ["Sn", "8j", 0.2303, 0.1313, 0]], "relaxed_in": "r²SCAN", "starting_structure": "a calculated one from the Alexandria database"}, "ground_state": {"method": "r²SCAN", "program": "our DFT code", "energy_above_hull_meV_per_atom": 61, "magnetic_order": "none"}, "notes_on_the_results": {"notes": ["Within 1.5 eV of the Fermi level the density of states, per eV and atom and averaged over about 0.1 eV, is highest (2.10) at the lower end of that range. Within 1.5 eV of the Fermi level it is lowest (0.14) at −0.25 eV."]}, "run_times": {"this_property": ["Our DFT code, r²SCAN single point with density of states (12 atoms, 7×7×7 k-mesh, 13×13×13 k-mesh for the density of states): 1.9 min on 16 vCPUs (Intel Xeon)."]}}